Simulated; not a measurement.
{"formula": "Sc2O2(SeO3)", "space_group": "P2_1/c", "property": "effective masses", "method": {"name": "r²SCAN without spin–orbit coupling or phonons, as the bare bands' conductivity masses, averaged over each edge's carriers at 300 K", "program": "The DFT code and BoltzTraP2 26.3.1", "known_error": "We have no test on bands as narrow as its holes', whose masses depend strongly on the functional, and whose real carriers often hop as small polarons, while in our tests the electrons' masses of 12 semiconductors were 8% off HSE06's."}, "notes": ["A carrier's mass is the harmonic mean over directions.", "The distance to the next band is the least at one k-point, among the states within 0.1 eV of the edge.", "A density-of-states mass gives the effective density of states at 300 K, and can lie under the conductivity mass where a band isn't parabolic.", "Coordinates of k are in the reciprocal axes of the conventional cell.", "The remaining notes are on the crystal's structure and ground state.", "The gap in r²SCAN is typically 20 to 30% too narrow, by our tests."], "values": {"electron_mass_mₑ": 2.2, "electron_masses_by_direction_mₑ": {"at 7° from the normal to the bc plane": 1.2, "at 7° from c": 2.5, "along b": 7.0}, "electron_density_of_states_mass_mₑ": 2.6, "effective_density_of_conduction_states_at_300_K_per_cm3": 1e+20, "conduction_bottom_at": "Γ", "distance_to_the_next_conduction_band_eV": 0.14, "hole_mass_mₑ": 6.4, "hole_masses_by_direction_mₑ": {"along b": 4.1, "along c": 7.5, "normal to the bc plane": 11}, "hole_density_of_states_mass_mₑ": 5.3, "effective_density_of_valence_states_at_300_K_per_cm3": 3.1e+20, "valence_top_at": "zone-boundary point k = (0.5, 0, 0)", "distance_to_the_next_valence_band_eV": 0.0}, "structure": {"cell": {"a": 7.9, "b": 5.277, "c": 11.22, "beta": 113.14}, "sites": [["Sc", "4e", 0.0191, 0.0453, 0.1503], ["Sc", "4e", 0.1984, 0.0199, 0.4989], ["Se", "4e", 0.4047, 0.109, 0.8346], ["O", "4e", 0.0365, 0.7498, 0.5323], ["O", "4e", 0.1118, 0.6386, 0.8209], ["O", "4e", 0.2584, 0.1394, 0.9145], ["O", "4e", 0.2672, 0.2341, 0.6867], ["O", "4e", 0.4531, 0.6473, 0.1008]], "relaxed_in": "r²SCAN", "starting_structure": "a calculated one from the Materials Cloud three-dimensional crystals database, as copied in the data set Massive Atomic Diversity"}, "ground_state": {"method": "r²SCAN", "program": "dft", "energy_above_hull_meV_per_atom": 0, "magnetic_order": "none"}, "run_times": {"this_property": ["r²SCAN single point with band energies, 5 runs (32 atoms, 24 k-points): from 35 s (bands at 39 k-points) to 48 s (bands at 320 k-points) on 16 vCPUs, summing to 3.4 min.", "BoltzTraP2, band interpolation and Boltzmann transport (32 atoms, 12 bands, 533 irreducible k-points): 9 s on 4 vCPUs (Intel Xeon).", "Together these used 54 vCPU-minutes."]}}